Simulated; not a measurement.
{"fragment": "Ni(CH3CH(CH3)NCHCHNC(CH3)CH3)(iPr-dad)", "formula": "NiC16H31N4", "abbreviations": {"iPr-dad": "1,4-diisopropyl-1,4-diazabutadiene, C8H16N2"}, "face": "NiSi(111)", "about": "Part of a network of reactions for the thermal atomic layer deposition of NiSi on itself. The slab was cut from the crystal at rev-vdW-DF2's lattice (a = 5.156, b = 3.364, c = 5.600 Å), and is 8.2 Å thick, with its lowest 57% of atoms held and Ni and Si outermost. In rev-vdW-DF2 it had the lowest surface energy, by only 1 to 3%, of 39 endings of 9 low-index faces that aren't polar, each in its smallest cell, at chemical potentials midway between those of the film's equilibria with its two neighbouring solids. In rev-vdW-DF2's tests of this slab with Cl, CO and an adatom, a finer k-mesh than the energies' moved an energy of adsorption by up to 0.01 eV (0.8%), a wider cell (where the site was the same) by 0.009 eV (0.7%), and more held layers by 0.03 eV (2.3%), where the percentages are of those energies' mean size.", "method": "Plane-wave PAW DFT. rev-vdW-DF2 made the structures and vibrations, from starts that learned potentials proposed, and r²SCAN+rVV10, optB88-vdW and RPBE are single points on those structures. optB88-vdW is close kin to rev-vdW-DF2, so their agreement shows little, and RPBE has no dispersion, so it binds large fragments too weakly. A star marks what is adsorbed. Each fragment is alone in its cell on a clean face, where a film that grows is crowded and rough. Energies are electronic, with no zero-point energy unless they say so. The slab is Ni56Si64, with its lowest 68 atoms held, in a cell of 1.54 nm² by 27.5 Å, with a dipole correction. Its k-mesh is 2×2 shifted for structures and 3×3 shifted for energies, which are extrapolated from a Gaussian smearing of 0.2 eV. Each energy had a search for lower electronic states. rev-vdW-DF2's also tested for a magnet, and the other methods have spin only where it found one. Free molecules and solids were relaxed in rev-vdW-DF2 too, in cells and meshes of their own, and each method has one cutoff for them and the slab. Atoms count as bonded within 1.22 times the sum of their covalent radii plus 0.1 Å, and hollows of different stacking aren't told apart. Wavenumbers are with the slab held still, so by the reduced mass the stretch of a bond to one of its atoms is too low, by up to about half where that atom is much the lighter.", "search": "The learned potential PET-MAD relaxed 112 starts, which were made by docking it at random sites. It then tried 96 changes to the lowest. Another learned potential relaxed 144 more starts. DFT relaxed 5 of the proposed structures. Its state came from none of those searches' starts, but from a second search or a saddle's descent.", "known_errors": ["Against 9 binding energies of H, O and small molecules on Ru, Rh and Ir, derived from measurements, the mean absolute error was 0.33 eV (29% of the mean size) in rev-vdW-DF2, 0.49 (43%) in r²SCAN+rVV10, 0.33 (29%) in optB88-vdW and 0.29 (25%) in RPBE. In rev-vdW-DF2, all of them were too strong. RPBE's error is mostly that of NH₃ and two alkanes, which it binds too weakly or not at all. In rev-vdW-DF2, 7 differences between them of over 0.2 eV (0.61 on average) were 25% off, and 100% had the right sign. So rev-vdW-DF2 missed our pass mark (0.2 eV and 25%, with differences under 50% off and 85% right in sign). Trends between faces are barely tested. No measured case had a halogen, a precursor or a large ligand, or was on Mo or a compound.", "In all 26 whole reactions that were checked against tabulated enthalpies (of metal halides, carbonyls and RuO₄), all four methods put the way from the gaseous precursor to the film too far uphill, by a mean 1.6 to 1.9 eV a molecule (47% to 57% of the mean size). Their spread doesn't show this error, and how it's shared among the steps is unknown.", "A random 75 early fragments were searched again, about three times as hard and from another seed. In rev-vdW-DF2 that found a state over 0.1 eV lower (3% of a mean formation energy) in 6 of them, by at most 0.8 eV. The larger ones among them had had about 50 to 65 starts on PET-MAD, where later ones have 112."], "first_starts_that_became_something_else_on_PET-MAD": {"Ni(CH3CH(CH3)NCHCHNC(CH3)CH3)(CH3CH(CH3)NCHCNCH(CH3)CH3)* + H*": 2, "Ni(cyclo[CH(CHNCH(CH3)2)CH(CHNCH(CH3)2)N(C(CH3)2)N(CH(CH3)2)])*": 1, "Ni(iPr-dad)* + CH3CH(CH3)NCHCHNC(CH3)CH3*": 1, "Ni(cyclo[CH(CHNCH(CH3)2)CHN(CH(CH3)2)(NCH(CH3)2)])(CH3C(CH3)NCH)*": 1, "others": 2}, "formation_energy_eV": {"reaction": "Ni(solid) + 16 CH4(g) + 4 NH3(g) → Ni(CH3CH(CH3)NCHCHNC(CH3)CH3)(iPr-dad)* + 22.5 H2(g)", "rev-vdW-DF2": 11.97, "r²SCAN+rVV10": 13.71, "optB88-vdW": 11.49, "RPBE": 18.69, "range": "7.20 eV, 52% of their mean size (2.22 eV without RPBE)", "signs": "agree"}, "in_rev-vdW-DF2": {"bonded": "Ni to 1 Ni and 3 Si; N to 1 Ni; N to 1 Si (×2)", "bonds_to_the_slab_Å": {"Ni1–Si(s)": [2.21, 2.25, 2.53], "Ni1–Ni(s)": [2.74], "N12–Ni(s)": [2.06], "N17–Si(s)": [1.76], "N42–Si(s)": [1.79]}, "own_bonds_Å": {"C2–C6": 1.53, "C6–C8": 1.52, "C6–N12": 1.5, "N12–C13": 1.3, "Ni1–C15": 2.12, "C13–C15": 1.45, "C15–N17": 1.45, "N17–C18": 1.48, "C18–C20": 1.53, "C18–C24": 1.53, "C28–C32": 1.5, "C32–C33": 1.5, "Ni1–N37": 2.0, "C32–N37": 1.3, "N37–C38": 1.41, "C38–C40": 1.35, "C40–N42": 1.39, "N42–C43": 1.48, "C43–C45": 1.53, "C43–C49": 1.53}, "bader_charge_e": -1.88, "bader_charges_e": {"Ni1": -0.09, "C2": 0.01, "C6": 0.33, "C8": 0.02, "N12": -1.1, "C13": 0.59, "C15": 0.18, "N17": -1.39, "C18": 0.34, "C20": 0.01, "C24": 0.02, "C28": 0.01, "C32": 0.63, "C33": 0.01, "N37": -1.21, "C38": 0.31, "C40": 0.37, "N42": -1.42, "C43": 0.34, "C45": 0.01, "C49": 0.02}, "work_function_eV": {"clean": 4.92, "with_it": 3.38}, "d_band_centre_of_the_bonded_atoms_when_clean_eV": -1.95, "largest_move_of_a_slab_atom_Å": 0.33, "poses_and_their_eV_above_it_on_the_structures_mesh": [["Ni to 1 Ni and 3 Si; N to 1 Ni; N to 1 Si (×2)", 0.0], ["Ni to 2 Ni and 3 Si; C to 1 Si (×2); N to 1 Si (×3)", 0.31], ["Ni to 2 Ni and 3 Si; N to 1 Si (×3); C to 1 Si; C to 1 Ni (×2)", 0.61], ["Ni to 2 Ni and 2 Si; N to 1 Si (×3); C to 1 Si (×2)", 0.73], ["Ni to 2 Ni and 3 Si; N to 1 Si (×3); C to 1 Si; C to 1 Ni", 0.85]], "structure_Å": "Ni1 0.00 0.00 1.07; C2 1.43 -4.75 3.06; H3 0.52 -4.20 3.35; H4 1.23 -5.24 2.09; H5 1.61 -5.54 3.81; C6 2.63 -3.82 2.99; H7 2.77 -3.38 3.99; C8 3.93 -4.54 2.65; H9 4.16 -5.28 3.44; H10 4.77 -3.83 2.58; H11 3.87 -5.08 1.69; N12 2.40 -2.66 2.07; C13 1.88 -1.63 2.65; H14 1.48 -1.76 3.68; C15 1.83 -0.29 2.11; H16 1.53 0.43 2.88; N17 3.09 0.12 1.52; C18 4.01 0.86 2.41; H19 4.79 1.27 1.75; C20 3.34 2.07 3.09; H21 2.71 1.78 3.94; H22 2.73 2.64 2.37; H23 4.13 2.74 3.48; C24 4.69 -0.05 3.43; H25 5.42 0.52 4.03; H26 3.96 -0.50 4.12; H27 5.23 -0.87 2.91; C28 -2.76 -0.13 4.48; H29 -3.79 -0.07 4.08; H30 -2.73 0.50 5.38; H31 -2.57 -1.18 4.75; C32 -1.80 0.37 3.46; C33 -1.52 1.84 3.42; H34 -0.83 2.10 2.61; H35 -2.46 2.39 3.26; H36 -1.11 2.17 4.38; N37 -1.19 -0.41 2.61; C38 -1.38 -1.80 2.49; H39 -0.48 -2.34 2.20; C40 -2.54 -2.48 2.41; H41 -3.51 -2.04 2.69; N42 -2.55 -3.74 1.81; C43 -3.18 -4.84 2.58; H44 -3.42 -5.63 1.84; C45 -4.49 -4.43 3.25; H46 -4.32 -3.73 4.08; H47 -4.98 -5.33 3.67; H48 -5.18 -3.97 2.53; C49 -2.18 -5.43 3.58; H50 -1.31 -5.83 3.05; H51 -2.65 -6.26 4.15; H52 -1.84 -4.67 4.30; Si(s) -2.00 -0.04 -0.49; Ni(s) -0.93 2.08 -0.47; Si(s) 1.19 1.13 -0.41; Si(s) 0.60 -1.64 -0.36; Ni(s) 2.60 -2.75 0.02; Si(s) 3.71 -0.63 0.05; Si(s) -2.07 -3.91 0.10"}, "run_times": ["a search for a fragment's poses with the learned potential PET-MAD (172 atoms): 2,578 s on 16 vCPUs (AMD EPYC).", "relaxations with a learned potential, and not DFT (172 atoms): 46 s on one shared H100.", "rev-vdW-DF2 relaxation of a slab, 6 runs (120 to 172 atoms): 55 to 920 s each on 16 vCPUs (AMD EPYC).", "rev-vdW-DF2 single point on a slab, with a search for lower electronic states, 3 runs (120 to 172 atoms): 36 to 811 s each on 16 vCPUs (AMD EPYC).", "r²SCAN+rVV10 single point on a slab, with a search for lower electronic states, 2 runs (120 to 172 atoms): 214 to 741 s each on 16 vCPUs (AMD EPYC, Intel Xeon).", "optB88-vdW single point on a slab, with a search for lower electronic states, 2 runs (120 to 172 atoms): 69 to 136 s each on 16 vCPUs (AMD EPYC).", "RPBE single point on a slab, with a search for lower electronic states, 2 runs (120 to 172 atoms): 54 to 73 s each on 16 vCPUs (AMD EPYC).", "rev-vdW-DF2 force constants of an adsorbate by finite differences in the DFT code, 9 runs (172 atoms): 1,016 to 2,469 s each on 16 vCPUs (AMD EPYC, Intel Xeon)."]}